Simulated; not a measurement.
{"formula": "Sr2RhC2", "space_group": "P-3m1", "property": "optical response and colour of a metal", "method": {"name": "r²SCAN", "program": "dft", "known_error": "In our tests on 21 metals, its reflectance near 633 nm missed the measured one by 4 percentage points in the median, but by 19 to 28 in copper, TiN and AuAl₂, and in an earlier test by 38 in VN."}, "notes": ["The spectrum is that of independent particles, without local fields or spin–orbit coupling. The free electrons' damping isn't calculated, but taken as 0.1 eV. The transitions between bands are smeared by 0.1 eV, and their lifetimes, which would smooth peaks and dips, are left out.", "A reflectance is a flat surface's at normal incidence, and the colour is that of its mirror reflection in daylight. They and ε are means over polarisations. The film is free-standing and has that mean ε, and the sunlight is AM1.5G. The sphere is far smaller than the wavelength, and a value for a range is a mean over photon energy.", "These are the figures of the magnetic order that is given, and can change much with that order. The plasma energy and colour can be far off if the moments are false.", "The lowest plasmon is taken as the first energy at which ε₁ rises through zero with an ε₂ under 2, or under 5 if that zero is sharp. The strongest peak of energy loss can lie far higher."], "caution": "The crystal's structure or ground state is in some doubt; see the notes after the results.", "values": {"unscreened_plasma_energy_of_free_electrons_eV": 2.88, "least_unscreened_plasma_energy_over_polarisations_eV": 1.84, "polarisation_of_plasmon_and_onset": "along c", "lowest_plasmon_eV": 3.19, "interband_onset_eV": 0.69, "width_of_clear_window_above_plasmon_eV": 0.0, "reflectance_percent": {"450 nm": 36, "550 nm": 46, "633 nm": 33, "650 nm": 32}, "permittivity_at_633_nm": {"ε1": 6.0, "ε2": 7.4}, "interband_ε2": {"0.5 eV": 7.4, "0.75 eV": 11, "1 eV": 12, "1.25 eV": 4.8, "1.5 eV": 5.9, "2 eV": 7.2, "3 eV": 5.0, "5 eV": 3.5}, "colour_CIELAB": {"L*": 71, "a*": -14, "b*": 8, "C*": 16}, "sunlight_absorbed_by_an_opaque_piece_percent": 63, "daylight_through_a_10_nm_film_percent": 38, "width_of_hyperbolic_range_eV": 0.0, "absorption_of_a_small_sphere_in_water_um2_per_um3": {"400 to 700 nm": 19, "700 to 1350 nm": 10}, "mean_interband_ε2_from_800_to_2500_nm": 8.4}, "structure": {"cell": {"a": 4.766, "c": 5.327}, "sites": [["Sr", "2d", "1/3", "2/3", 0.259], ["Rh", "1a", 0, 0, 0], ["C", "2c", 0, 0, 0.3778]], "relaxed_in": "r²SCAN", "starting_structure": "a calculated one, made by putting other elements into a structure from the Materials Project or the Crystallography Open Database and relaxing it with the learned potential PET-OMat"}, "ground_state": {"method": "r²SCAN", "program": "dft", "energy_above_hull_meV_per_atom": 0, "magnetic_order": "ferromagnetic", "kind_of_order_is_decided_in_this_method": false}, "notes_on_the_results": {"notes": ["The free electrons' plasma energy is 2.88 eV (1.8 across c and 4.3 along c). The plasmon is given for light polarised along c, where the crystal conducts best. That polarisation's ε₁ first rises through zero at 1.04 eV, but with an ε₂ of 6.2 that is too damped to count as a plasmon. The lowest zero that is sharp, or has little loss, is the plasmon at 3.19 eV. By axis, the lowest plasmons are: none under 8 eV (a zero at 0.43 eV is too damped) across c and 3.19 eV (a zero at 1.04 eV is too damped) along c.", "Up to 8 eV, the mean ε₂ of the transitions between bands has local peaks of 14 at 0.9 eV, 14 at 2.3 eV, 6.7 at 3.6 eV and 3.6 at 7.2 eV. For light polarised along c, the ε₂ of the transitions between bands first reaches 1 at 0.69 eV. It is over 1 at the plasmon, so no clear window, in which it would stay under 1, opens there.", "At 633 nm, by axis, ε is 8.2 + 1.2i across c and 1.6 + 20i along c. Depending on the polarisation, it reflects 23% across c and 52% along c, a contrast of 29 points.", "Between 0.5 and 5 eV, a small sphere of it in water absorbs with its most prominent peak at 1.24 eV, where its cross-section for each volume is 18 μm² per μm³ and ε is −1.6 + 4.6i for the polarisation that absorbs most. By 5 eV that cross-section has risen further, to 60. The sphere's plasmon needs ε₁ near −3.5 and a small ε₂.", "From 4.69 eV to 6.25 eV, ε₁ is negative for one polarisation and positive for another, and that is the widest of several such stretches. But to count as hyperbolic it has to be larger in size than ε₂ in both, and no such range is 0.05 eV wide. Within that stretch it comes nearest at 4.88 eV, where ε is 2.4 + 2.9i across c and −2.6 + 4.6i along c.", "The remaining notes are on the crystal's structure and ground state.", "The magnetic order is undecided, since no order with opposed spins was tried. DFT often gives a metal weak moments that the real one lacks, so this one's may not be real."]}, "run_times": {"this_property": ["r²SCAN single point with independent-particle optics (5 atoms, 1,080 k-points, 46 empty bands, k·p interpolation between the k-points, spin-polarised): 13 min on 4 vCPUs (AMD EPYC)."]}}